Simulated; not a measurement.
{"film": "organosilicate glass (SiCOH) with CH₂ as a quarter of its bridges", "gas": "Xe", "method": "Plane-wave PAW DFT in VASP 6.6.1, at Γ, in fixed periodic cells with one neutral molecule or atom of the gas. The learned potential PET-MAD-S 1.6, with D3, proposed the sites and paths, and chose the optimiser's steps. Any structure here was then relaxed on r²SCAN+rVV10's own forces, with a cutoff of 400 eV and VASP's standard PAW datasets for most non-metals. Those settings also gave the vibrations, and leave multiple bonds such as N₂'s about 1% too long. Energies are single points at those structures, with more accurate datasets and a cutoff of 600 eV, in r²SCAN+rVV10, rev-vdW-DF2, PBE0-D3(BJ) and r²SCAN. The last lacks long-range dispersion, and any of them may prefer another site or path than the first's. Spin is assumed to be absent. Energies have no zero-point or thermal term, unless they say so.", "cells": "The film is modelled by 5 periodic cells, with no surface, which were chosen from 12 for a low energy and a wide gap. Each was built from chosen groups, with no dangling bond, by Wooten, Winer and Weaire's bond switching on our own rough springs, at a chosen 1.75 g/cm³, so its chemistry is assumed, and a deposited film has more defects. The learned potential PET-MAD-S 1.6 then relaxed each, with or without a brief anneal, and kept whichever of 50 or more local disturbances lowered it, and r²SCAN+rVV10 relaxed it to zero stress. This case tried 5 of them, with their atoms relaxed again in VASP.", "check_against_measurements": "This case has no verdict of its own. r²SCAN+rVV10's medians, with zero-point energy, were compared with measurements by marks that were set beforehand. Plain, melt-quenched amorphous SiO₂ passes, against silica glass. For He, Ne, H₂, O₂, Ar and N₂ the barriers to diffusion are off by 0.11 eV (14%) on average, and the permeabilities, at 200 to 1,000 °C, by a factor of 5. With Kr too, the permeabilities' activation energies are off by 0.16 eV (19%). Ar's barriers are too high, and O₂'s and N₂'s too low. SiO₂ of ordinary density that was built by bond switching is too open: its permeabilities are about 30 times too high, and their activation energies just miss their mark of 25%. A looser set of four barriers to diffusion, whose real films may differ from these cells, is off by 44%, and misses its mark of 35%. He's in amorphous ZrSiO₄ is within 1%, and water's is too low by under 10% in SiO₂ and by about a quarter in porous SiCOH, but H₂'s in hydrogenated carbon is six times too high. Against membranes that probably have pores or defects, with no mark, the activation energies of He and H₂ in SiC:H are six to eight times too high, and in the most methylated SiCOH, He's is about 20% too high and CO₂'s a third of the measured one. So a deposited film may pass a gas far more easily than these cells do.", "known_errors": "These are of the barrier to permeation in r²SCAN+rVV10, with percentages of the values' mean size. A case's cells scatter by 0.42 eV (37%) on average, as a standard deviation, so a median of five is itself rough. In cells of 22 films, nearly all of light elements, eight k-points or single points in a second code (our DFT code) each moved it by under 0.01 eV (under 1%) on average. Relaxing at the final settings moved it by 0.02 eV (1%), mostly through one cell that fell by a fifth. In the learned potential, eight copies of the cell with one molecule lowered it by 0.04 eV (3%) on average, and by up to 0.12 eV, in the 20 that converged. A harder search from another seed gave the same value, to 0.03 eV, in 24 of 28 cells, a lower one in two, a higher one in one, and no path in one. ", "film_alone": {"atoms_in_a_cell": {"Si": 32, "C": 16, "O": 48, "H": 32}, "density_g_per_cm3": 1.84, "median_gap_at_Γ_eV": {"r²SCAN+rVV10": 5.43, "rev-vdW-DF2": 4.61, "PBE0-D3(BJ)": 7.08, "r²SCAN": 5.59}}, "definitions": "A cell's path is the lowest that was found on which the gas can go on without end, in any one direction, through the periodic film. A window is a narrow place between two voids, and a top is a maximum of the energy along a path. The barrier to permeation is the highest top's energy minus the free gas's, and is negative where the whole path lies below that. The barrier to diffusion is that top's energy minus the cell's lowest site's, for a gas that has come to equilibrium among the sites. The gas has to stay whole, with no new covalent bond, though it may bind to a metal's ion, and H₂O, NH₃, HF and H₂ to any cation. Nothing here includes pinholes, cracks, grain boundaries, pores wider than a cell or transport after a reaction, any of which can carry far more in a real film. The potential searched the windows, dropping any hop in which the gas reacts, and it alone shows that a path joins up. DFT converged those of its tops that could be the highest, and their rivals, and then relaxed to both sides of the highest. A ring is a loop of the film's bonds at that top. The gas is followed in straight lines from the top to the minima on both sides, and may cross the smallest ring well before or after the top, which counts only if that ring is still whole. A larger ring is also named if one was found around the gas at the top. A top's lowest vibration is taken for the one along the path, and is left out. The gas's vibrations are harmonic, with the film held. One whose force constant is negative or under 0.05 eV/Å² is listed as soft, and is raised to that wherever it's used. The film's strain energy is that of its atoms as they stand, with the gas taken away, minus the relaxed film's. Two of the film's atoms count as bonded up to 0.33 Å beyond their covalent radii's sum, but not a metal to a metal, Si or Ge, nor two cations that only share an edge. A bond is listed as broken or made only if their distance also changes by more than 0.5 Å.", "cells_with_a_value": 5, "median_barrier_to_permeation_eV": {"r²SCAN+rVV10": 1.41, "rev-vdW-DF2": 1.56, "PBE0-D3(BJ)": 1.37, "r²SCAN": 1.81}, "methods_with_dispersion_agree_on_that": {"on_the_sign": true, "spread_eV": 0.19, "as_a_percent_of_r²SCAN+rVV10's": 13}, "median_barrier_to_diffusion_eV": {"r²SCAN+rVV10": 1.61, "rev-vdW-DF2": 1.7, "PBE0-D3(BJ)": 1.62, "r²SCAN": 1.66}, "r²SCAN+rVV10's_medians_with_the_gas's_zero-point_energy_eV": {"permeation": 1.43, "diffusion": 1.62}, "rough_permeability": {"about": "By transition-state theory at each cell's highest top alone: (kT/h) × (q_top/q_gas) × exp(−E/kT) × L²/(3V) ÷ RT. E is the barrier to permeation with no zero-point energy, L the path's repeat and V the cell's volume. q_top is the partition function of the gas's vibrations there, less the lowest, and q_gas the free ideal gas's in a unit volume, both from the bottoms of their wells. Every method takes r²SCAN+rVV10's vibrations. For a dilute gas, the flux through a film is this times the difference in pressure, divided by the thickness. It leaves out other paths and tops, tunnelling, the film's own motion and any change in the film on heating. It's therefore uncertain by a power of ten at best, and by many where the barrier is high, the film is cold or the cells differ. At 25 °C the median cell's lowest site would be half full at about 1e4 Pa, above which the gas isn't dilute and this may not hold.", "median_log10_of_mol_per_m_s_Pa": {"25 °C": {"r²SCAN+rVV10": -38.3, "rev-vdW-DF2": -40.8, "PBE0-D3(BJ)": -37.6, "r²SCAN": -45.0}, "200 °C": {"r²SCAN+rVV10": -29.4, "rev-vdW-DF2": -30.9, "PBE0-D3(BJ)": -28.9, "r²SCAN": -33.6}, "400 °C": {"r²SCAN+rVV10": -24.9, "rev-vdW-DF2": -25.9, "PBE0-D3(BJ)": -24.5, "r²SCAN": -27.8}}, "r²SCAN+rVV10's_in_each_cell": {"25 °C": [-47.9, -38.3, -29.0, -34.6, -55.1], "200 °C": [-35.5, -29.4, -23.6, -27.1, -40.1], "400 °C": [-29.2, -24.9, -20.8, -23.3, -32.5]}}, "by_cell": {"cell 1": {"search": "The potential tried 72 windows and relaxed 13 hops among 10 sites, in 10,296 force calls. The path repeats after 12.0 Å. DFT was run at 1 of its 5 tops, and at 2 of rival paths.", "highest_top": {"energy_above_the_free_gas_eV": {"r²SCAN+rVV10": 1.97, "rev-vdW-DF2": 2.08, "PBE0-D3(BJ)": 1.83, "r²SCAN": 2.3}, "r²SCAN+rVV10": {"it_is": "a converged saddle", "zero-point_energy_above_the_free_gas's_eV": 0.01, "gas's_wavenumbers_per_cm": [70, 130], "nearest_contacts_Å": "Xe···H 2.57, Xe···H 2.68, Xe···H 2.85, Xe···H 2.88, Xe···C 3.09, Xe···C 3.13", "gas's_Bader_charge": 0.04, "from_its_centre_to_the_untouched_film's_nearest_atom_Å": 1.27, "film's_largest_move_Å": "H 1.98", "film's_strain_energy_eV": 1.44, "film's_bonds_changed": "none", "film's_atoms_within_4_Å_of_that_centre": "H 2.48 0.63 -0.23; H -2.59 -0.55 -0.45; H -0.31 -1.45 2.43; H -2.67 0.62 0.88; C 2.65 1.01 -1.23; C -3.07 -0.34 0.51; O 0.19 2.74 -1.67; C -0.96 -2.27 2.09; H 0.77 2.09 2.39; O 1.27 -3.11 0.25; Si 1.81 2.63 -1.40; O -0.01 0.91 -3.48; Si -2.70 -1.75 1.64; Si -0.14 -3.50 0.95; O 2.64 -1.90 -1.67; Si 2.99 -0.44 -2.32; O -1.12 -3.75 -0.35; Si 2.75 -2.80 -0.32; Si -0.51 2.41 -3.09; O 3.42 -1.83 0.81; O 2.07 3.39 0.02"}}, "barrier_to_diffusion_eV": {"r²SCAN+rVV10": 2.33, "rev-vdW-DF2": 2.46, "PBE0-D3(BJ)": 2.25, "r²SCAN": 2.4}, "the_step_across_that_top_in_r²SCAN+rVV10": {"gas's_move_Å": 6.4, "film's_largest_move_Å": 0.9, "smallest_ring_found_that_the_gas_passes_through": "Si₁₀C₃O₇", "top_above_the_minima_on_its_two_sides,_at_the_relaxations'_settings_eV": [2.29, 0.9]}}, "cell 2": {"search": "The potential tried 71 windows and relaxed 12 hops among 11 sites, in 10,107 force calls. The path repeats after 16.3 Å. DFT was run at 1 of its 5 tops, and at 0 of rival paths.", "highest_top": {"energy_above_the_free_gas_eV": {"r²SCAN+rVV10": 1.41, "rev-vdW-DF2": 1.56, "PBE0-D3(BJ)": 1.37, "r²SCAN": 1.81}, "r²SCAN+rVV10": {"it_is": "a converged saddle", "zero-point_energy_above_the_free_gas's_eV": 0.01, "gas's_wavenumbers_per_cm": [80, 130], "nearest_contacts_Å": "Xe···O 2.93, Xe···H 2.93, Xe···H 2.96, Xe···O 3.03, Xe···O 3.06, Xe···Si 3.18", "gas's_Bader_charge": 0.05, "from_its_centre_to_the_untouched_film's_nearest_atom_Å": 1.61, "film's_largest_move_Å": "H 1.54", "film's_strain_energy_eV": 0.88, "film's_bonds_changed": "none", "film's_atoms_within_4_Å_of_that_centre": "O -1.50 0.85 -2.37; H 1.78 2.29 0.44; H 2.52 -1.53 0.28; O 1.19 0.76 2.69; O -2.97 -0.51 -0.56; Si 1.89 -0.70 2.46; O -1.63 -2.74 0.19; C 2.97 -0.81 0.96; O 0.76 -1.88 2.51; O 0.99 1.73 -2.64; C 2.61 2.21 -0.27; Si -2.73 -0.19 -2.14; H -1.29 -1.97 -2.75; Si -3.10 -1.96 0.19; Si -0.37 1.36 -3.40; Si 3.66 0.67 0.01; H -2.86 -0.98 2.38; Si 2.14 2.69 -1.99"}}, "barrier_to_diffusion_eV": {"r²SCAN+rVV10": 1.61, "rev-vdW-DF2": 1.7, "PBE0-D3(BJ)": 1.62, "r²SCAN": 1.66}, "the_step_across_that_top_in_r²SCAN+rVV10": {"gas's_move_Å": 7.5, "film's_largest_move_Å": 0.8, "smallest_ring_found_that_the_gas_passes_through": "Si₈C₂O₆", "top_above_the_minima_on_its_two_sides,_at_the_relaxations'_settings_eV": [1.22, 1.63]}}, "cell 3": {"search": "The potential tried 71 windows and relaxed 6 hops among 14 sites, in 8,285 force calls. The path repeats after 12.0 Å. DFT was run at 1 of its 1 tops, and at 0 of rival paths.", "highest_top": {"energy_above_the_free_gas_eV": {"r²SCAN+rVV10": 0.85, "rev-vdW-DF2": 0.91, "PBE0-D3(BJ)": 0.81, "r²SCAN": 1.21}, "r²SCAN+rVV10": {"it_is": "a converged saddle", "zero-point_energy_above_the_free_gas's_eV": 0.01, "gas's_wavenumbers_per_cm": [70, 120], "nearest_contacts_Å": "Xe···H 2.62, Xe···H 2.71, Xe···O 3.07, Xe···H 3.11, Xe···O 3.12, Xe···C 3.17", "gas's_Bader_charge": 0.04, "from_its_centre_to_the_untouched_film's_nearest_atom_Å": 1.57, "film's_largest_move_Å": "H 1.17", "film's_strain_energy_eV": 0.52, "film's_bonds_changed": "none", "film's_atoms_within_4_Å_of_that_centre": "H 2.06 0.70 1.47; H -1.01 -2.25 1.12; O -2.51 1.65 -0.61; H 1.99 -2.26 -0.77; O -2.81 -1.06 -0.83; C 2.97 0.66 0.88; O 2.60 0.60 -2.00; Si 2.99 1.61 -0.74; C -1.40 -3.13 0.59; Si -3.14 0.41 -1.45; Si -2.23 -2.59 -0.98; O -0.57 3.43 -0.77; O 1.98 2.88 -0.71; H -3.24 -0.78 1.41; C 3.03 -1.94 -0.93; O -1.26 -2.64 -2.29; H -0.50 -3.70 0.30; Si 3.69 -1.01 0.50; Si -2.15 3.23 -0.57; O -2.62 0.48 -2.97"}}, "barrier_to_diffusion_eV": {"r²SCAN+rVV10": 1.24, "rev-vdW-DF2": 1.3, "PBE0-D3(BJ)": 1.26, "r²SCAN": 1.33}, "the_step_across_that_top_in_r²SCAN+rVV10": {"gas's_move_Å": 12.1, "film's_largest_move_Å": 0.2, "smallest_ring_found_that_the_gas_passes_through": "Si₈O₈", "larger_ring_found_around_the_gas_at_the_top": "Si₁₂C₃O₉", "top_above_the_minima_on_its_two_sides,_at_the_relaxations'_settings_eV": [1.26, 1.26]}}, "cell 4": {"search": "The potential tried 71 windows and relaxed 13 hops among 11 sites, in 11,636 force calls. The path repeats after 11.8 Å. DFT was run at 2 of its 6 tops, and at 0 of rival paths.", "highest_top": {"energy_above_the_free_gas_eV": {"r²SCAN+rVV10": 1.18, "rev-vdW-DF2": 1.31, "PBE0-D3(BJ)": 1.08, "r²SCAN": 1.52}, "r²SCAN+rVV10": {"it_is": "a converged saddle", "zero-point_energy_above_the_free_gas's_eV": 0.01, "gas's_wavenumbers_per_cm": [80, 120], "nearest_contacts_Å": "Xe···H 2.71, Xe···H 2.84, Xe···O 3.11, Xe···O 3.15, Xe···O 3.21, Xe···O 3.24", "gas's_Bader_charge": 0.05, "from_its_centre_to_the_untouched_film's_nearest_atom_Å": 1.81, "film's_largest_move_Å": "H 1.48", "film's_strain_energy_eV": 0.89, "film's_bonds_changed": "none", "film's_atoms_within_4_Å_of_that_centre": "H 0.48 -2.66 0.10; H 1.59 2.35 0.15; O -1.20 2.43 -1.54; O -1.50 -1.30 2.44; O -0.72 0.33 -3.11; O 2.98 -0.45 1.21; O 1.09 -1.53 2.73; O -2.88 1.66 0.40; Si -0.27 -2.35 2.40; C 2.60 2.16 -0.25; C -0.06 -3.29 0.81; Si -0.42 1.92 -2.88; Si -2.71 1.97 -1.18; O 1.12 2.22 -2.72; O -2.14 -1.82 -2.43; Si -2.22 -0.33 -3.04; O -3.09 0.65 -2.08; Si 2.57 1.88 -2.07; Si 3.63 1.00 0.76; O 2.93 0.34 -2.47; Si 2.67 -1.24 2.60"}}, "barrier_to_diffusion_eV": {"r²SCAN+rVV10": 1.5, "rev-vdW-DF2": 1.67, "PBE0-D3(BJ)": 1.47, "r²SCAN": 1.58}, "the_step_across_that_top_in_r²SCAN+rVV10": {"gas's_move_Å": 4.6, "film's_largest_move_Å": 2.4, "smallest_ring_found_that_the_gas_passes_through": "Si₈CO₇", "top_above_the_minima_on_its_two_sides,_at_the_relaxations'_settings_eV": [1.27, 0.16]}}, "cell 5": {"search": "The potential tried 72 windows and relaxed 13 hops among 14 sites, in 12,046 force calls. The path repeats after 12.0 Å. DFT was run at 1 of its 3 tops, and at 1 of rival paths.", "highest_top": {"energy_above_the_free_gas_eV": {"r²SCAN+rVV10": 2.38, "rev-vdW-DF2": 2.31, "PBE0-D3(BJ)": 2.32, "r²SCAN": 2.76}, "r²SCAN+rVV10": {"it_is": "a converged saddle", "zero-point_energy_above_the_free_gas's_eV": 0.01, "gas's_wavenumbers_per_cm": [100, 130], "nearest_contacts_Å": "Xe···H 2.44, Xe···H 2.48, Xe···H 2.85, Xe···H 2.89, Xe···H 2.92, Xe···O 2.98", "gas's_Bader_charge": 0.05, "from_its_centre_to_the_untouched_film's_nearest_atom_Å": 1.23, "film's_largest_move_Å": "H 1.79", "film's_strain_energy_eV": 1.52, "film's_bonds_changed": "none", "film's_atoms_within_4_Å_of_that_centre": "H 2.40 -0.42 0.20; H -1.63 0.37 1.84; H 2.44 1.21 0.83; H -0.46 -1.03 -2.66; H -0.17 -2.90 0.23; O -2.66 0.82 -1.07; C 3.07 0.43 0.39; C -1.67 -0.37 2.62; C -0.59 -0.05 -3.14; O 2.31 0.41 -2.38; Si 0.96 1.00 -3.12; O 0.64 2.40 -2.37; Si -1.32 -2.21 2.31; C -1.08 -3.24 0.72; Si -2.27 0.57 -2.66; Si 3.55 0.79 -1.36; O 0.16 -2.52 2.99; H 1.53 0.64 3.61"}}, "barrier_to_diffusion_eV": {"r²SCAN+rVV10": 2.78, "rev-vdW-DF2": 2.71, "PBE0-D3(BJ)": 2.76, "r²SCAN": 2.89}, "the_step_across_that_top_in_r²SCAN+rVV10": {"gas's_move_Å": 7.9, "film's_largest_move_Å": 0.2, "smallest_ring_found_that_the_gas_passes_through": "Si₉C₃O₆", "larger_ring_found_around_the_gas_at_the_top": "Si₁₁C₃O₈", "top_above_the_minima_on_its_two_sides,_at_the_relaxations'_settings_eV": [2.79, 2.64]}}}, "run_times": ["r²SCAN+rVV10 relaxation and vibrations of the free gas, in VASP (1 atoms): 48 s on 16 vCPUs (AMD EPYC).", "single points in r²SCAN+rVV10, then rev-vdW-DF2, then r²SCAN, then PBE0-D3(BJ), in VASP, 16 runs (1 to 129 atoms): 169 to 2,557 s each on 16 vCPUs (AMD EPYC, Intel Xeon).", "r²SCAN+rVV10 relaxation of the film alone, in VASP, 10 runs (128 atoms): 177 to 780 s each on 16 vCPUs (AMD EPYC, Intel Xeon).", "the search for sites and paths with the learned potential PET-MAD-S 1.6, 5 runs (129 atoms): 1,645 to 2,532 s each on 16 vCPUs (AMD EPYC, Intel Xeon).", "r²SCAN+rVV10 relaxation of the gas at a site, in VASP, 13 runs (129 atoms): 163 to 1,011 s each on 16 vCPUs (AMD EPYC, Intel Xeon).", "r²SCAN+rVV10 search for the saddle at a top, in VASP, 9 runs (129 atoms): 358 to 994 s each on 16 vCPUs (AMD EPYC, Intel Xeon).", "r²SCAN+rVV10 relaxations from both sides of the highest top, in VASP, 5 runs (129 atoms): 1,737 to 2,840 s each on 16 vCPUs (AMD EPYC, Intel Xeon).", "single points in r²SCAN+rVV10, in VASP, 10 runs (128 atoms): 254 to 362 s each on 16 vCPUs (AMD EPYC).", "r²SCAN+rVV10 vibrations of the gas in the held film, in VASP, 10 runs (129 atoms): 359 to 688 s each on 16 vCPUs (AMD EPYC, Intel Xeon)."]}